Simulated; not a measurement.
{"material": "amorphous Sn₆₈Ga₁₄Al₉In₉ oxide", "nominal_atomic_percent": {"Al": 3.17, "Ga": 4.93, "In": 3.17, "O": 64.79, "Sn": 23.94}, "how_its_cells_were_made": "The learned potential PET-MAD-S 1.6 cooled 6 melts of about 100 atoms (starting temperature 3200 to 3800 K) at 70 to 85 K/ps, with its pressure corrected to DFT's, to 45% of their starting temperature, and then to 300 K in a few ps. VASP, in r²SCAN+rVV10 without spin, then relaxed each glass's atoms and volume at 0 K. Springs kept the hot anions from pairing. So fast a quench leaves more disorder than a real glass has, and the composition may really crystallise or unmix.", "cells": 6, "density": {"method": "The volume that VASP's r²SCAN+rVV10 gave after the learned potential's quench.", "known_error": "It was 4% from the measured density (root mean square) in 45 oxide glasses and dense films.", "g_per_cm3": 6.2}, "thermal_conductivity": {"method": "Calculated by the harmonic theory of Allen and Feldman, in r²SCAN+rVV10 without spin, by our plane-wave PAW DFT code. That relaxed each cell's atoms again at its volume, to 0.003 eV/Å, and found its force constants by perturbation theory, at 500 eV and Γ. They were interpolated to 4×4×4 wavevectors, with the long-ranged forces of the Born charges. A mode's diffusivity sums its couplings to the others by the heat flux, and we gave that sum's delta function a Gaussian's standard deviation of 1.1 to 1.2 meV, which is four spacings of the lower half of the modes. The modes have Bose–Einstein statistics, and the structure is frozen at every temperature. Anharmonicity, the long free paths of sound waves, any electrons' heat and a film's interfaces are left out.", "known_error": "It usually reads low, and it failed its check on films. For about 55 bulk oxide glasses at room temperature, it gave a median 0.8 of the measured value, and 0.65 to 1.1 for eight in ten. About a quarter of those were measured as diffusivities, which we multiplied by our own heat capacities. For 19 oxide and nitride films the median was 0.8 too, but that range was 0.5 to 1.6, and it predicted the changes between one laboratory's films no better than assuming none. In–Zn and In–Ga–Zn oxides read 0.45 to 0.75, and no oxide of Hf or Zr could be checked. Other temperatures are nearly unchecked, and the cold values can be much lower still, as Si₃N₄'s was at 100 K.", "numerical_tests": "In tests on three to fourteen oxide cells each, other k-points, a higher cutoff or HSE06 moved the value at 300 K by under 2%. Twice the atoms moved Al₂O₃'s by 2%, and SiO₂'s by −1 ± 8%. VASP's force constants, with our own sum, agreed within 3% in two cells.", "at_300_k_w_per_m_k": 0.818, "its_standard_error_over_the_cells": 0.01, "by_cell_at_300_k_w_per_m_k": {"1": 0.79, "2": 0.817, "3": 0.811, "4": 0.891, "5": 0.804, "6": 0.799}, "thermal_diffusivity_at_300_k_mm2_per_s": 0.332, "by_temperature_w_per_m_k": {"100 K": 0.427, "150 K": 0.579, "200 K": 0.687, "250 K": 0.764, "300 K": 0.818, "400 K": 0.887, "500 K": 0.924, "600 K": 0.947}}, "minimum_thermal_conductivity": {"method": "Cahill and Pohl's formula, for comparison, with the speeds of sound from Voigt's averages of VASP's r²SCAN+rVV10 elastic constants. For those a learned potential proposed how the ions follow a strain.", "known_error": "For about 75 oxides and nitrides, the value at 300 K was a median 1.0 times the measured one, and 0.7 to 1.6 for eight in ten. Such cells' Young's moduli average about a fifth under the measured ones, so the speeds are probably a tenth low.", "longitudinal_and_transverse_speeds_km_per_s": [5.48, 2.82], "at_300_k_w_per_m_k": 1.0, "at_high_temperature_w_per_m_k": 1.1}, "thermodynamics": {"method": "Our harmonic sums over the same r²SCAN+rVV10 modes of our DFT code, at constant volume.", "known_error": "They weren't checked against measurements. They leave out anharmonicity, expansion, the glass transition and the configurational entropy.", "heat_capacity_j_per_g_k": {"100 K": 0.161, "150 K": 0.244, "200 K": 0.31, "250 K": 0.36, "300 K": 0.398, "400 K": 0.446, "500 K": 0.473, "600 K": 0.49}, "vibrational_entropy_at_300_k_j_per_k_and_mole_of_atoms": 19.1, "zero_point_energy_mev_per_atom": 70.4}, "vibrations": {"method": "Our sums over the same harmonic r²SCAN+rVV10 modes and Allen–Feldman diffusivities of our DFT code, with the cells pooled. A participation ratio is 1 where all atoms share a mode's energy equally.", "known_error": "They weren't checked against measurements. In four cells of various glasses, VASP's wavenumbers agreed within about 5 cm⁻¹ (root mean square). So small a cell describes the lowest band poorly, and overstates a localised mode's participation ratio.", "columns": ["per cent of the modes", "their mean diffusivity in mm²/s", "per cent of the conductivity at 300 K", "their mean participation ratio at Γ", "per cent of the infrared intensity at Γ, by the Born charges of every cell"], "by_wavenumber_per_cm": {"0 to 50": [1.1, 1.105, 5.0, 0.13, 0.1], "50 to 100": [6.6, 0.54, 14.2, 0.24, 1.0], "100 to 150": [9.6, 0.442, 16.6, 0.29, 1.9], "150 to 200": [9.6, 0.394, 14.4, 0.37, 3.7], "200 to 250": [9.4, 0.345, 12.0, 0.4, 6.1], "250 to 300": [8.1, 0.282, 8.0, 0.39, 8.5], "300 to 350": [6.5, 0.222, 4.8, 0.35, 6.8], "350 to 400": [5.5, 0.205, 3.6, 0.3, 8.7], "400 to 450": [6.2, 0.223, 4.0, 0.28, 10.3], "450 to 500": [6.0, 0.257, 4.1, 0.28, 10.8], "500 to 550": [6.0, 0.269, 4.0, 0.29, 11.2], "550 to 600": [5.4, 0.262, 3.2, 0.27, 9.5], "600 to 650": [5.3, 0.247, 2.6, 0.23, 7.4], "650 to 700": [5.0, 0.205, 1.8, 0.19, 5.0], "700 to 750": [4.5, 0.161, 1.2, 0.16, 4.1], "750 to 800": [3.2, 0.104, 0.5, 0.09, 2.4], "800 to 850": [1.5, 0.056, 0.1, 0.05, 1.4], "850 to 900": [0.4, 0.03, 0.0, 0.03, 0.7], "900 to 950": [0.1, 0.008, 0.0, 0.02, 0.2], "950 to 1000": [0.1, 0.02, 0.0, 0.02, 0.3]}}, "dielectric_response": {"method": "Perturbation theory in r²SCAN+rVV10 by our DFT code, on a shifted 2×2×2 mesh, with the ions' part from the harmonic modes at Γ. One soft mode can dominate that part in a cell, so these are medians over every cell.", "known_error": "These weren't themselves checked against measurements. In 356 oxide cells both constants were a median 2% above those of a method in VASP, whose static constant erred by about 25% against measured oxides. That one was 1.6 to 1.8 times too high for five of nine films with much La or Zr, and only 0.4 to 0.6 of the four highest measured constants, those of Nb₂O₅, SrTa₂O₆, LaLuO₃ and a bismuth borate.", "electronic_dielectric_constant": 4.11, "static_dielectric_constant": 14.2, "mean_born_charges_e": {"Al": 2.98, "Ga": 3.11, "In": 3.38, "O": -2.05, "Sn": 4.07}}, "run_times": ["r²SCAN+rVV10 relaxation, perturbation theory with a field and Allen–Feldman sums in our DFT code, 6 runs (97 to 102 atoms): 481 to 728 s each on 16 vCPUs (AMD EPYC)."]}